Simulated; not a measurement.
{"formula": "Cs3Pb2I2Cl5", "space_group": "I4/mmm", "property": "refractive index and optical absorption", "method": {"name": "r²SCAN+rVV10 by independent particles, moved to HSE06's gap, without excitons, local fields, phonons or spin–orbit coupling", "program": "dft", "known_error": "In our tests on 54 crystals with direct gaps over 1.2 eV, it missed the refractive index measured below the gap by 3% on average, while Abbe numbers were about a quarter too high, and absorption near the edge was often only half the measured."}, "notes": ["If p, d or f levels of Pb and I form a band edge, spin–orbit coupling mixes them, which can shrink the spread between polarisations.", "The onsets share the error of HSE06's gap. In our tests on ten halides of Tl or Pb, HSE06 without spin–orbit coupling missed the measured gap by 0.3 eV on average, either way.", "If this is a halide perovskite, its gap with the coupling is far too narrow: in our tests by 0.5 eV with germanium, and in static cubic cells by 1.1 to 2.1 with tin and 1.5 with lead.", "Coordinates of k are in the reciprocal axes of the conventional cell.", "The remaining notes are on the crystal's structure and ground state.", "Without spin–orbit coupling, the gap in r²SCAN+rVV10 of a halide of Tl or Pb is typically about 10% too narrow.", "With spin–orbit coupling a gap in r²SCAN+rVV10 is usually too narrow, so it needn't be nearer the real one than the gap without."], "caution": "Some of these results are doubtful; see the notes after them.", "values": {"refractive_index_at_long_wavelengths": 1.93, "electronic_permittivity": 3.74, "refractive_index_at_589_nm": 2.03, "refractive_index_at_589_nm_by_polarisation": {"across c": 1.99, "along c": 2.09}, "birefringence_at_long_wavelengths": 0.083, "birefringence_at_589_nm": 0.099, "abbe_number": 12, "onset_of_direct_absorption_at_1_per_μm_eV": 2.98, "onset_above_band_gap_eV": 0.01, "onset_of_direct_absorption_at_10_per_μm_eV": 3.67, "direct_absorption_at_589_nm_per_μm": 0, "efficiency_of_an_ideal_solar_cell_0.5_μm_thick_by_direct_absorption_percent": 4.7}, "structure": {"cell": {"a": 5.627, "c": 29.849}, "sites": [["Cs", "2a", 0, 0, 0], ["Cs", "4e", 0, 0, 0.1709], ["Pb", "4e", 0, 0, 0.4052], ["I", "4e", 0, 0, 0.2987], ["Cl", "2b", 0, 0, 0.5], ["Cl", "8g", 0, 0.5, 0.0888]], "relaxed_in": "r²SCAN+rVV10", "starting_structure": "a calculated one from the Alexandria database"}, "ground_state": {"method": "r²SCAN+rVV10", "program": "dft", "energy_above_hull_meV_per_atom": 7, "magnetic_order": "none"}, "notes_on_the_results": {"notes": ["Every transition is moved up by 0.36 eV, which makes the least direct gap 2.97 eV, as in HSE06. That is also its band gap.", "The transition across r²SCAN+rVV10's least direct gap, at the zone-boundary point k = (0.5, 0.5, 0), is allowed: its Kane energy 2|p|²/m is 2.48 eV, as a mean over polarisations (3.7 across c and 0.00 along c). Another strong transition lies only 0.07 eV higher, and isn't counted.", "Some polarisation reaches 1 per μm at 2.97 eV, and at 3.51 eV all of them do, a spread of 0.54 eV. By axis, it is first reached at 2.97 eV across c and 3.51 eV along c.", "Up to 10 eV, the mean ε₂, smoothed by 0.1 eV, has peaks of 3.5 at 4.7 eV and 3.9 at 7.1 eV.", "Sunlight (AM1.5G) offers 2.0 mA/cm² above the band gap of 2.97 eV, of which a film 500 nm thick on a mirror, with no reflection at its front, absorbs 1.9. With only the radiative loss of a perfect absorber with that gap, a film's efficiency would be 4.7%.", "Spin–orbit coupling, which is left out, narrows the least direct gap by 1.01 eV, and may move the onsets by as much. The absorption at 589 nm could then be much stronger. The Abbe number would be lower, with the edge so near to blue light. A solar cell's efficiency could be far from this one."]}, "run_times": {"this_property": ["HSE06 single point with band energies (12 atoms, 25 k-points, bands at 2 k-points): 17 s on 16 vCPUs (AMD EPYC).", "r²SCAN+rVV10 single point with independent-particle optics (12 atoms, 49 k-points, 141 bands, k·p interpolation between the k-points): 64 s on 4 vCPUs (AMD EPYC).", "r²SCAN+rVV10 single point with independent-particle optics (12 atoms, 49 k-points, 1 k-point for the optics, 31 empty bands): 36 s on 4 vCPUs (AMD EPYC).", "Together these used 11 vCPU-minutes."]}}